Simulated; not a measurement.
{"formula": "AcCoH6", "space_group": "R-3m", "property": "Bader charges", "method": {"name": "r²SCAN, with Bader's analysis of the density", "program": "our DFT code", "known_error": "In our tests on over 100 crystals, our DFT code's and VASP's mean charges of an element differed by 0.01 e in the median, and by about 0.3 e at most, in perchlorates, where our DFT code's match a calculation with all the electrons."}, "notes": ["A Bader charge is not an oxidation state: in a salt it's usually smaller, and in an alloy it also counts how the atoms share the space.", "Our own script averages the atoms' charges, and gives any maximum of the density on a bond between two like atoms of a non-metal or metalloid to those atoms.", "The values leave out spin–orbit coupling.", "The remaining notes are on the crystal's structure and ground state.", "The gap in r²SCAN is typically 20 to 30% too narrow, by our tests."], "values": {"mean_charges_e": {"Ac": 2.15, "Co": 0.37, "H": -0.42}, "mean_basin_volumes_Å3": {"Ac": 22.6, "Co": 11.0, "H": 6.8}}, "structure": {"cell": {"a": 4.683, "c": 11.706}, "sites": [["Ac", "3a", 0, 0, 0], ["Co", "3b", 0, 0, 0.5], ["H", "18h", 0.1572, 0.8428, 0.4294]], "relaxed_in": "r²SCAN", "starting_structure": "a calculated one from the Alexandria database"}, "ground_state": {"method": "r²SCAN", "program": "our DFT code", "energy_above_hull_meV_per_atom": 0, "magnetic_order": "none"}, "run_times": {"this_property": ["Our DFT code, r²SCAN single point with Bader charges (8 atoms, 8×8×8 k-mesh): 18 s on 4 vCPUs (Intel Xeon)."]}}